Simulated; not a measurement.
{"material": "amorphous Sr₀.₉Ta₀.₁O₁.₁₅ on 4H-SiC", "family": "amorphous insulators on GaN and silicon carbide", "design": {"channel": "4H-SiC", "host": "Sr", "guest": "Ta", "share": 0.1, "nitrogen": 0}, "what": "one periodic stack of amorphous Sr₀.₉Ta₀.₁O₁.₁₅ and 4H-SiC(0001), with two interfaces", "formula": "Sr39Ta4C120H24O61Si120", "method": "Quenched from the melt with the learned potential PET-MAD, and partly relaxed in r²SCAN with the channel's inner planes held. The barriers use this stack's line-up, HSE06 edges for the channel, and dielectric-dependent PBE0 edges for the vibrating glass. The channel is two mirrored halves, whose backs are capped with hydrogen and face each other across a gap.", "check_against_measurements": {"summary": "Barriers for holes were compared with 18 photoemission values from three groups, mostly of simple oxides on GaN. A change of insulator within one group's values was 0.63 eV off, against 1.03 eV for predicting no change, but among the metal oxides alone it was hardly better than predicting no change. Barriers for electrons failed the same check (1.6 eV off, no better than no change), and oxynitrides, the interface's own dipole and the other properties are unchecked.", "properties": {"barrier for holes": {"bar": "missed, with an error in a change of 0.63 eV, where 0.5 was allowed and predicting no change gives 1.03", "least_change_taken_as_resolved": "0.65 eV"}}, "failed": {"barrier for electrons": "an error in a change of 1.63 eV, against a bar of 0.50 and 1.60 for predicting no change"}}, "known_limit": "Against 12 measured cases on GaN and SiC, ten of this method's conduction edges were within about 0.8 eV, as often high as low. MgO's was about 3 eV too low, and that of an oxide of Al and Ti 1.5 eV too high. So a change in the barrier for electrons between insulators was no better than predicting none.", "caveats": ["By our own rule, a cell is partly crystallised if its cations' strongest Bragg peak is over half a perfect crystal's. Glassy ones have 0.15 to 0.4 of it, and some lie between.", "The hybrid's gaps of these glasses can miss those of real films by about 2 eV either way. Silica's is 9.9 eV against a measured 8.9 (Afanas'ev and Stesmans, 2000), and MgO's barriers on GaN are 2.3 eV for holes and 0.1 for electrons, against a measured 1.2 and 2.8 (Supardan and colleagues, 2019)."], "quench_ps": 13.8, "partly_crystallised": false, "strongest_bragg_peak_of_the_cations": 0.376, "barriers_ev": {"electrons": -1.122, "holes": 2.376}, "r2scan_gap_at_one_k_point_ev": 0.196, "largest_force_left_ev_angstrom": 0.228, "structure_from_learned_potential": {"lattice_angstrom": [[9.228, 5.328, 0.0], [-9.228, 5.328, 0.0], [0.0, 0.0, 51.641]], "sites_fractional": [["Si", 0.0035, 0.509, 0.5323], ["Si", 0.1759, 0.8412, 0.532], ["Si", 0.0054, 0.9998, 0.5321], ["Si", 0.1652, 0.3309, 0.5327], ["Si", 0.334, 0.6667, 0.532], ["Si", 0.3449, 0.1721, 0.5323], ["Si", 0.4989, 0.5003, 0.5314], ["Si", 0.666, 0.8331, 0.5223], ["Si", 0.5052, 0.0031, 0.5318], ["Si", 0.6723, 0.3396, 0.5317], ["Si", 0.8336, 0.6713, 0.5315], ["Si", 0.8314, 0.1664, 0.5331], ["C", 0.1713, 0.6714, 0.5191], ["C", 0.3401, 0.0043, 0.5187], ["C", 0.1706, 0.1673, 0.5197], ["C", 0.3317, 0.4993, 0.5193], ["C", 0.4992, 0.8337, 0.5181], ["C", 0.5052, 0.3385, 0.5186], ["C", 0.666, 0.666, 0.5177], ["C", 0.8362, 0.0014, 0.5192], ["C", 0.6698, 0.1695, 0.5191], ["C", 0.8367, 0.5062, 0.5188], ["C", 0.0036, 0.8348, 0.5191], ["C", 0.9992, 0.3346, 0.5203], ["Si", 0.167, 0.6672, 0.4826], ["Si", 0.3345, 0.0012, 0.4825], ["Si", 0.1679, 0.1668, 0.4829], ["Si", 0.332, 0.4989, 0.4826], ["Si", 0.4984, 0.8332, 0.4812], ["Si", 0.5004, 0.3337, 0.4824], ["Si", 0.6664, 0.6652, 0.4811], ["Si", 0.835, 0.0015, 0.4816], ["Si", 0.6673, 0.1679, 0.4826], ["Si", 0.8343, 0.5011, 0.4825], ["Si", 0.0014, 0.8335, 0.4825], ["Si", 0.9995, 0.3339, 0.4831], ["C", 0.1667, 0.5, 0.4698], ["C", 0.3333, 0.8333, 0.4698], ["C", 0.1667, 1.0, 0.4698], ["C", 0.3333, 0.3333, 0.4698], ["C", 0.5, 0.6667, 0.4698], ["C", 0.5, 0.1667, 0.4698], ["C", 0.6667, 0.5, 0.4698], ["C", 0.8333, 0.8333, 0.4698], ["C", 0.6667, 1.0, 0.4698], ["C", 0.8333, 0.3333, 0.4698], ["C", 0.0, 0.6667, 0.4698], ["C", 0.0, 0.1667, 0.4698], ["Si", 0.1667, 0.5, 0.4332], ["Si", 0.3333, 0.8333, 0.4332], ["Si", 0.1667, 1.0, 0.4332], ["Si", 0.3333, 0.3333, 0.4332], ["Si", 0.5, 0.6667, 0.4332], ["Si", 0.5, 0.1667, 0.4332], ["Si", 0.6667, 0.5, 0.4332], ["Si", 0.8333, 0.8333, 0.4332], ["Si", 0.6667, 1.0, 0.4332], ["Si", 0.8333, 0.3333, 0.4332], ["Si", 0.0, 0.6667, 0.4332], ["Si", 0.0, 0.1667, 0.4332], ["C", 0.1667, 0.6667, 0.4209], ["C", 0.3333, 0.0, 0.4209], ["C", 0.1667, 0.1667, 0.4209], ["C", 0.3333, 0.5, 0.4209], ["C", 0.5, 0.8333, 0.4209], ["C", 0.5, 0.3333, 0.4209], ["C", 0.6667, 0.6667, 0.4209], ["C", 0.8333, 0.0, 0.4209], ["C", 0.6667, 0.1667, 0.4209], ["C", 0.8333, 0.5, 0.4209], ["C", 0.0, 0.8333, 0.4209], ["C", 0.0, 0.3333, 0.4209], ["Si", 0.1667, 0.6667, 0.3844], ["Si", 0.3333, 0.0, 0.3844], ["Si", 0.1667, 0.1667, 0.3844], ["Si", 0.3333, 0.5, 0.3844], ["Si", 0.5, 0.8333, 0.3844], ["Si", 0.5, 0.3333, 0.3844], ["Si", 0.6667, 0.6667, 0.3844], ["Si", 0.8333, 0.0, 0.3844], ["Si", 0.6667, 0.1667, 0.3844], ["Si", 0.8333, 0.5, 0.3844], ["Si", 0.0, 0.8333, 0.3844], ["Si", 0.0, 0.3333, 0.3844], ["C", 1.0, 0.5, 0.3723], ["C", 0.1667, 0.8333, 0.3723], ["C", 0.0, 0.0, 0.3723], ["C", 0.1667, 0.3333, 0.3723], ["C", 0.3333, 0.6667, 0.3723], ["C", 0.3333, 0.1667, 0.3723], ["C", 0.5, 0.5, 0.3723], ["C", 0.6667, 0.8333, 0.3723], ["C", 0.5, 1.0, 0.3723], ["C", 0.6667, 0.3333, 0.3723], ["C", 0.8333, 0.6667, 0.3723], ["C", 0.8333, 0.1667, 0.3723], ["Si", 1.0, 0.5, 0.3356], ["Si", 0.1667, 0.8333, 0.3356], ["Si", 0.0, 0.0, 0.3356], ["Si", 0.1667, 0.3333, 0.3356], ["Si", 0.3333, 0.6667, 0.3356], ["Si", 0.3333, 0.1667, 0.3356], ["Si", 0.5, 0.5, 0.3356], ["Si", 0.6667, 0.8333, 0.3356], ["Si", 0.5, 1.0, 0.3356], ["Si", 0.6667, 0.3333, 0.3356], ["Si", 0.8333, 0.6667, 0.3356], ["Si", 0.8333, 0.1667, 0.3356], ["C", 0.1667, 0.6667, 0.3234], ["C", 0.3333, 0.0, 0.3234], ["C", 0.1667, 0.1667, 0.3234], ["C", 0.3333, 0.5, 0.3234], ["C", 0.5, 0.8333, 0.3234], ["C", 0.5, 0.3333, 0.3234], ["C", 0.6667, 0.6667, 0.3234], ["C", 0.8333, 0.0, 0.3234], ["C", 0.6667, 0.1667, 0.3234], ["C", 0.8333, 0.5, 0.3234], ["C", 0.0, 0.8333, 0.3234], ["C", 0.0, 0.3333, 0.3234], ["H", 0.1667, 0.6667, 0.3027], ["H", 0.3333, 0.0, 0.3027], ["H", 0.1667, 0.1667, 0.3027], ["H", 0.3333, 0.5, 0.3027], ["H", 0.5, 0.8333, 0.3027], ["H", 0.5, 0.3333, 0.3027], ["H", 0.6667, 0.6667, 0.3027], ["H", 0.8333, 0.0, 0.3027], ["H", 0.6667, 0.1667, 0.3027], ["H", 0.8333, 0.5, 0.3027], ["H", 0.0, 0.8333, 0.3027], ["H", 0.0, 0.3333, 0.3027], ["Si", 0.0023, 0.506, 0.9986], ["Si", 0.1681, 0.8349, 0.9994], ["Si", 0.9974, 0.9956, 0.9974], ["Si", 0.1701, 0.3326, 0.9973], ["Si", 0.3342, 0.6689, 0.9992], ["Si", 0.3348, 0.1673, 0.9995], ["Si", 0.4999, 0.4987, 0.0117], ["Si", 0.6608, 0.8317, 0.999], ["Si", 0.5037, 0.008, 0.9987], ["Si", 0.6714, 0.3344, 0.0002], ["Si", 0.8226, 0.6595, 0.9994], ["Si", 0.8358, 0.1697, 0.9993], ["C", 0.169, 0.6688, 0.0121], ["C", 0.335, 0.0025, 0.012], ["C", 0.1656, 0.1647, 0.0109], ["C", 0.3327, 0.5001, 0.0125], ["C", 0.4991, 0.8373, 0.0116], ["C", 0.502, 0.3321, 0.0131], ["C", 0.6647, 0.669, 0.0138], ["C", 0.8319, 0.998, 0.011], ["C", 0.6689, 0.1686, 0.0125], ["C", 0.8333, 0.5003, 0.0124], ["C", 0.9957, 0.8291, 0.0109], ["C", 0.005, 0.3372, 0.0109], ["Si", 0.167, 0.6674, 0.0483], ["Si", 0.3332, 0.9998, 0.0484], ["Si", 0.1652, 0.1653, 0.0478], ["Si", 0.3312, 0.5, 0.0496], ["Si", 0.4999, 0.8352, 0.0482], ["Si", 0.5004, 0.3314, 0.0499], ["Si", 0.6682, 0.6691, 0.0501], ["Si", 0.8333, 0.9999, 0.0478], ["Si", 0.6674, 0.1668, 0.0486], ["Si", 0.8343, 0.5001, 0.0485], ["Si", 0.9995, 0.8327, 0.0478], ["Si", 0.0009, 0.3338, 0.0477], ["C", 0.1667, 0.5, 0.0608], ["C", 0.3333, 0.8333, 0.0608], ["C", 0.1667, 1.0, 0.0608], ["C", 0.3333, 0.3333, 0.0608], ["C", 0.5, 0.6667, 0.0608], ["C", 0.5, 0.1667, 0.0608], ["C", 0.6667, 0.5, 0.0608], ["C", 0.8333, 0.8333, 0.0608], ["C", 0.6667, 1.0, 0.0608], ["C", 0.8333, 0.3333, 0.0608], ["C", 0.0, 0.6667, 0.0608], ["C", 0.0, 0.1667, 0.0608], ["Si", 0.1667, 0.5, 0.0975], ["Si", 0.3333, 0.8333, 0.0975], ["Si", 0.1667, 1.0, 0.0975], ["Si", 0.3333, 0.3333, 0.0975], ["Si", 0.5, 0.6667, 0.0975], ["Si", 0.5, 0.1667, 0.0975], ["Si", 0.6667, 0.5, 0.0975], ["Si", 0.8333, 0.8333, 0.0975], ["Si", 0.6667, 1.0, 0.0975], ["Si", 0.8333, 0.3333, 0.0975], ["Si", 0.0, 0.6667, 0.0975], ["Si", 0.0, 0.1667, 0.0975], ["C", 0.1667, 0.6667, 0.1097], ["C", 0.3333, 0.0, 0.1097], ["C", 0.1667, 0.1667, 0.1097], ["C", 0.3333, 0.5, 0.1097], ["C", 0.5, 0.8333, 0.1097], ["C", 0.5, 0.3333, 0.1097], ["C", 0.6667, 0.6667, 0.1097], ["C", 0.8333, 0.0, 0.1097], ["C", 0.6667, 0.1667, 0.1097], ["C", 0.8333, 0.5, 0.1097], ["C", 0.0, 0.8333, 0.1097], ["C", 0.0, 0.3333, 0.1097], ["Si", 0.1667, 0.6667, 0.1463], ["Si", 0.3333, 0.0, 0.1463], ["Si", 0.1667, 0.1667, 0.1463], ["Si", 0.3333, 0.5, 0.1463], ["Si", 0.5, 0.8333, 0.1463], ["Si", 0.5, 0.3333, 0.1463], ["Si", 0.6667, 0.6667, 0.1463], ["Si", 0.8333, 0.0, 0.1463], ["Si", 0.6667, 0.1667, 0.1463], ["Si", 0.8333, 0.5, 0.1463], ["Si", 0.0, 0.8333, 0.1463], ["Si", 0.0, 0.3333, 0.1463], ["C", 1.0, 0.5, 0.1584], ["C", 0.1667, 0.8333, 0.1584], ["C", 0.0, 0.0, 0.1584], ["C", 0.1667, 0.3333, 0.1584], ["C", 0.3333, 0.6667, 0.1584], ["C", 0.3333, 0.1667, 0.1584], ["C", 0.5, 0.5, 0.1584], ["C", 0.6667, 0.8333, 0.1584], ["C", 0.5, 1.0, 0.1584], ["C", 0.6667, 0.3333, 0.1584], ["C", 0.8333, 0.6667, 0.1584], ["C", 0.8333, 0.1667, 0.1584], ["Si", 1.0, 0.5, 0.195], ["Si", 0.1667, 0.8333, 0.195], ["Si", 0.0, 0.0, 0.195], ["Si", 0.1667, 0.3333, 0.195], ["Si", 0.3333, 0.6667, 0.195], ["Si", 0.3333, 0.1667, 0.195], ["Si", 0.5, 0.5, 0.195], ["Si", 0.6667, 0.8333, 0.195], ["Si", 0.5, 1.0, 0.195], ["Si", 0.6667, 0.3333, 0.195], ["Si", 0.8333, 0.6667, 0.195], ["Si", 0.8333, 0.1667, 0.195], ["C", 0.1667, 0.6667, 0.2072], ["C", 0.3333, 0.0, 0.2072], ["C", 0.1667, 0.1667, 0.2072], ["C", 0.3333, 0.5, 0.2072], ["C", 0.5, 0.8333, 0.2072], ["C", 0.5, 0.3333, 0.2072], ["C", 0.6667, 0.6667, 0.2072], ["C", 0.8333, 0.0, 0.2072], ["C", 0.6667, 0.1667, 0.2072], ["C", 0.8333, 0.5, 0.2072], ["C", 0.0, 0.8333, 0.2072], ["C", 0.0, 0.3333, 0.2072], ["H", 0.1667, 0.6667, 0.228], ["H", 0.3333, 0.0, 0.228], ["H", 0.1667, 0.1667, 0.228], ["H", 0.3333, 0.5, 0.228], ["H", 0.5, 0.8333, 0.228], ["H", 0.5, 0.3333, 0.228], ["H", 0.6667, 0.6667, 0.228], ["H", 0.8333, 0.0, 0.228], ["H", 0.6667, 0.1667, 0.228], ["H", 0.8333, 0.5, 0.228], ["H", 0.0, 0.8333, 0.228], ["H", 0.0, 0.3333, 0.228], ["O", 0.995, 0.9904, 0.9658], ["Sr", 0.3605, 0.0494, 0.8758], ["Sr", 0.1023, 0.6552, 0.763], ["O", 0.3729, 0.1326, 0.6251], ["O", 0.863, 0.8161, 0.6205], ["O", 0.0892, 0.4968, 0.7976], ["Sr", 0.0134, 0.9821, 0.6582], ["O", 0.8616, 0.6398, 0.85], ["Sr", 0.9693, 0.7023, 0.9423], ["O", 0.1599, 0.323, 0.5643], ["O", 0.1565, 0.6899, 0.6265], ["O", 0.9407, 0.5469, 0.9059], ["O", 0.8731, 0.7463, 0.6808], ["Sr", 0.1887, 0.1337, 0.5918], ["O", 0.4862, 0.4884, 0.8133], ["O", 0.488, 0.6051, 0.7456], ["O", 0.5152, 0.9904, 0.5626], ["Sr", 0.6452, 0.7599, 0.6483], ["O", 0.2379, 0.6528, 0.7138], ["O", 0.3718, 0.8331, 0.7826], ["Sr", 0.9911, 0.3786, 0.7106], ["O", 0.1935, 0.4033, 0.7394], ["O", 0.6594, 0.3265, 0.9689], ["Sr", 0.7696, 0.9025, 0.5832], ["Sr", 0.4866, 0.5415, 0.9553], ["O", 0.7828, 0.3743, 0.62], ["O", 0.1023, 0.8957, 0.744], ["O", 0.3624, 0.0516, 0.9225], ["O", 0.0116, 0.7951, 0.7906], ["O", 0.1564, 0.315, 0.6255], ["Sr", 0.9046, 0.5915, 0.6469], ["O", 0.6834, 0.3487, 0.5627], ["Sr", 0.6074, 0.8662, 0.7676], ["Sr", 0.185, 0.1599, 0.9358], ["O", 0.0781, 0.1102, 0.771], ["O", 0.509, 0.0267, 0.967], ["Sr", 0.735, 0.9897, 0.7087], ["O", 0.5041, 0.3647, 0.9267], ["Sr", 0.8031, 0.9948, 0.9408], ["Sr", 0.0939, 0.7805, 0.703], ["O", 0.2024, 0.3457, 0.9666], ["O", 0.5323, 0.719, 0.6971], ["O", 0.9956, 0.9916, 0.5635], ["Sr", 0.3352, 0.5017, 0.5916], ["Sr", 0.8112, 0.2159, 0.6537], ["Sr", 0.6404, 0.2538, 0.7299], ["Sr", 0.0344, 0.5839, 0.8639], ["O", 0.1756, 0.8403, 0.9682], ["Sr", 0.2048, 0.5289, 0.6521], ["Ta", 0.5237, 0.2096, 0.941], ["O", 0.6403, 0.1394, 0.689], ["O", 0.0088, 0.5284, 0.5635], ["Sr", 0.3442, 0.8339, 0.9415], ["O", 0.1902, 0.8571, 0.5632], ["O", 0.4908, 0.3101, 0.8602], ["O", 0.6666, 0.2308, 0.9173], ["O", 0.2221, 0.0214, 0.6833], ["Sr", 0.3, 0.6728, 0.818], ["O", 0.8345, 0.1736, 0.9683], ["O", 0.3676, 0.1811, 0.5632], ["O", 0.5062, 0.514, 0.5625], ["O", 0.246, 0.3853, 0.851], ["O", 0.8181, 0.8592, 0.7409], ["Sr", 0.724, 0.6373, 0.7175], ["O", 0.3414, 0.6568, 0.9683], ["Sr", 0.5742, 0.1711, 0.5944], ["Ta", 0.959, 0.9096, 0.7675], ["O", 0.823, 0.1445, 0.5645], ["Sr", 0.193, 0.1645, 0.7171], ["Sr", 0.3547, 0.8385, 0.5949], ["O", 0.2871, 0.1696, 0.8156], ["Sr", 0.3532, 0.3809, 0.7704], ["O", 0.3155, 0.4264, 0.6914], ["Sr", 0.6592, 0.5029, 0.5935], ["Sr", 0.6929, 0.4463, 0.8904], ["Sr", 0.0722, 0.8894, 0.8362], ["Sr", 0.3123, 0.026, 0.7767], ["O", 0.8039, 0.8625, 0.7934], ["O", 0.5874, 0.9486, 0.6286], ["O", 0.1471, 0.051, 0.8723], ["Sr", 0.9295, 0.352, 0.9341], ["O", 0.777, 0.637, 0.9693], ["O", 0.9992, 0.5252, 0.9678], ["O", 0.5025, 0.5404, 0.6277], ["O", 0.7489, 0.1225, 0.7496], ["Ta", 0.3627, 0.5747, 0.7162], ["Sr", 0.7581, 0.6266, 0.8102], ["Sr", 0.9659, 0.3435, 0.5912], ["O", 0.4163, 0.2291, 0.7476], ["O", 0.9837, 0.4597, 0.6706], ["Sr", 0.36, 0.3169, 0.6498], ["O", 0.8721, 0.5089, 0.7335], ["O", 0.2355, 0.8066, 0.8512], ["Sr", 0.4234, 0.0105, 0.6595], ["O", 0.3461, 0.6766, 0.5632], ["O", 0.8147, 0.6829, 0.5625], ["O", 0.6424, 0.8051, 0.9681], ["Sr", 0.976, 0.2711, 0.7737], ["Ta", 0.3743, 0.3351, 0.8362], ["Sr", 0.0368, 0.183, 0.8712], ["O", 0.9542, 0.1316, 0.6873], ["O", 0.9887, 0.1785, 0.9138], ["O", 0.362, 0.1877, 0.9686], ["Sr", 0.006, 0.7216, 0.59]]}, "structure_after_r2scan": {"lattice_angstrom": [[9.228, 5.328, 0.0], [-9.228, 5.328, 0.0], [0.0, 0.0, 51.641]], "sites_fractional": [["Si", 0.0018, 0.5085, 0.5321], ["Si", 0.1742, 0.8398, 0.5315], ["Si", 0.0016, 0.9961, 0.5314], ["Si", 0.1624, 0.3296, 0.5322], ["Si", 0.3329, 0.6649, 0.5315], ["Si", 0.3415, 0.1711, 0.532], ["Si", 0.4977, 0.4996, 0.531], ["Si", 0.6646, 0.8319, 0.5212], ["Si", 0.5028, 0.0008, 0.5315], ["Si", 0.6707, 0.3371, 0.5313], ["Si", 0.8324, 0.6692, 0.5306], ["Si", 0.829, 0.1632, 0.5324], ["C", 0.1701, 0.6703, 0.519], ["C", 0.3384, 0.0037, 0.5187], ["C", 0.1678, 0.1654, 0.5197], ["C", 0.3302, 0.4975, 0.5191], ["C", 0.498, 0.8324, 0.5179], ["C", 0.5036, 0.3371, 0.5186], ["C", 0.6648, 0.6652, 0.5175], ["C", 0.8347, 0.9997, 0.5186], ["C", 0.6674, 0.1672, 0.519], ["C", 0.8349, 0.5039, 0.5186], ["C", 0.0025, 0.833, 0.5187], ["C", 0.997, 0.3338, 0.5203], ["Si", 0.1668, 0.6668, 0.4825], ["Si", 0.3344, 0.0013, 0.4824], ["Si", 0.1675, 0.1663, 0.4828], ["Si", 0.3316, 0.4985, 0.4825], ["Si", 0.4982, 0.833, 0.481], ["Si", 0.5001, 0.3334, 0.4824], ["Si", 0.6661, 0.665, 0.4808], ["Si", 0.8346, 0.0011, 0.4812], ["Si", 0.6668, 0.1675, 0.4825], ["Si", 0.8342, 0.5008, 0.4823], ["Si", 0.0014, 0.8331, 0.4823], ["Si", 0.999, 0.3339, 0.483], ["C", 0.1667, 0.5, 0.4698], ["C", 0.3333, 0.8333, 0.4698], ["C", 0.1667, 1.0, 0.4698], ["C", 0.3333, 0.3333, 0.4698], ["C", 0.5, 0.6667, 0.4698], ["C", 0.5, 0.1667, 0.4698], ["C", 0.6667, 0.5, 0.4698], ["C", 0.8333, 0.8333, 0.4698], ["C", 0.6667, 1.0, 0.4698], ["C", 0.8333, 0.3333, 0.4698], ["C", 0.0, 0.6667, 0.4698], ["C", 0.0, 0.1667, 0.4698], ["Si", 0.1667, 0.5, 0.4332], ["Si", 0.3333, 0.8333, 0.4332], ["Si", 0.1667, 1.0, 0.4332], ["Si", 0.3333, 0.3333, 0.4332], ["Si", 0.5, 0.6667, 0.4332], ["Si", 0.5, 0.1667, 0.4332], ["Si", 0.6667, 0.5, 0.4332], ["Si", 0.8333, 0.8333, 0.4332], ["Si", 0.6667, 1.0, 0.4332], ["Si", 0.8333, 0.3333, 0.4332], ["Si", 0.0, 0.6667, 0.4332], ["Si", 0.0, 0.1667, 0.4332], ["C", 0.1667, 0.6667, 0.4209], ["C", 0.3333, 0.0, 0.4209], ["C", 0.1667, 0.1667, 0.4209], ["C", 0.3333, 0.5, 0.4209], ["C", 0.5, 0.8333, 0.4209], ["C", 0.5, 0.3333, 0.4209], ["C", 0.6667, 0.6667, 0.4209], ["C", 0.8333, 0.0, 0.4209], ["C", 0.6667, 0.1667, 0.4209], ["C", 0.8333, 0.5, 0.4209], ["C", 0.0, 0.8333, 0.4209], ["C", 0.0, 0.3333, 0.4209], ["Si", 0.1667, 0.6667, 0.3844], ["Si", 0.3333, 0.0, 0.3844], ["Si", 0.1667, 0.1667, 0.3844], ["Si", 0.3333, 0.5, 0.3844], ["Si", 0.5, 0.8333, 0.3844], ["Si", 0.5, 0.3333, 0.3844], ["Si", 0.6667, 0.6667, 0.3844], ["Si", 0.8333, 0.0, 0.3844], ["Si", 0.6667, 0.1667, 0.3844], ["Si", 0.8333, 0.5, 0.3844], ["Si", 0.0, 0.8333, 0.3844], ["Si", 0.0, 0.3333, 0.3844], ["C", 1.0, 0.5, 0.3723], ["C", 0.1667, 0.8333, 0.3723], ["C", 0.0, 0.0, 0.3723], ["C", 0.1667, 0.3333, 0.3723], ["C", 0.3333, 0.6667, 0.3723], ["C", 0.3333, 0.1667, 0.3723], ["C", 0.5, 0.5, 0.3723], ["C", 0.6667, 0.8333, 0.3723], ["C", 0.5, 1.0, 0.3723], ["C", 0.6667, 0.3333, 0.3723], ["C", 0.8333, 0.6667, 0.3723], ["C", 0.8333, 0.1667, 0.3723], ["Si", 1.0, 0.5, 0.3356], ["Si", 0.1667, 0.8333, 0.3356], ["Si", 0.0, 0.0, 0.3356], ["Si", 0.1667, 0.3333, 0.3356], ["Si", 0.3333, 0.6667, 0.3356], ["Si", 0.3333, 0.1667, 0.3356], ["Si", 0.5, 0.5, 0.3356], ["Si", 0.6667, 0.8333, 0.3356], ["Si", 0.5, 1.0, 0.3356], ["Si", 0.6667, 0.3333, 0.3356], ["Si", 0.8333, 0.6667, 0.3356], ["Si", 0.8333, 0.1667, 0.3356], ["C", 0.1667, 0.6667, 0.3234], ["C", 0.3333, 0.0, 0.3234], ["C", 0.1667, 0.1667, 0.3234], ["C", 0.3333, 0.5, 0.3234], ["C", 0.5, 0.8333, 0.3234], ["C", 0.5, 0.3333, 0.3234], ["C", 0.6667, 0.6667, 0.3234], ["C", 0.8333, 0.0, 0.3234], ["C", 0.6667, 0.1667, 0.3234], ["C", 0.8333, 0.5, 0.3234], ["C", 0.0, 0.8333, 0.3234], ["C", 0.0, 0.3333, 0.3234], ["H", 0.1667, 0.6667, 0.3027], ["H", 0.3333, 0.0, 0.3027], ["H", 0.1667, 0.1667, 0.3027], ["H", 0.3333, 0.5, 0.3027], ["H", 0.5, 0.8333, 0.3027], ["H", 0.5, 0.3333, 0.3027], ["H", 0.6667, 0.6667, 0.3027], ["H", 0.8333, 0.0, 0.3027], ["H", 0.6667, 0.1667, 0.3027], ["H", 0.8333, 0.5, 0.3027], ["H", 0.0, 0.8333, 0.3027], ["H", 0.0, 0.3333, 0.3027], ["Si", 0.0007, 0.5032, 0.9985], ["Si", 0.1666, 0.8328, 0.9994], ["Si", 0.9972, 0.9947, 0.9979], ["Si", 0.1686, 0.3318, 0.9978], ["Si", 0.3325, 0.6665, 0.9993], ["Si", 0.3329, 0.1658, 0.0002], ["Si", 0.4992, 0.4978, 0.0118], ["Si", 0.6586, 0.8301, 0.999], ["Si", 0.5015, 0.0067, 0.9989], ["Si", 0.6702, 0.3336, 0.9999], ["Si", 0.8216, 0.6592, 0.9995], ["Si", 0.8339, 0.167, 0.9991], ["C", 0.1671, 0.6665, 0.0119], ["C", 0.3332, 0.0008, 0.012], ["C", 0.1646, 0.164, 0.011], ["C", 0.3317, 0.4988, 0.0126], ["C", 0.4973, 0.8362, 0.0114], ["C", 0.5013, 0.3312, 0.0129], ["C", 0.6637, 0.6681, 0.0137], ["C", 0.8309, 0.9966, 0.0108], ["C", 0.6679, 0.1677, 0.0121], ["C", 0.8324, 0.4993, 0.012], ["C", 0.9952, 0.8282, 0.0109], ["C", 0.0026, 0.335, 0.0107], ["Si", 0.1668, 0.667, 0.0483], ["Si", 0.3327, 0.9993, 0.0484], ["Si", 0.1649, 0.1651, 0.048], ["Si", 0.3311, 0.4998, 0.0498], ["Si", 0.4995, 0.8351, 0.0482], ["Si", 0.5004, 0.3313, 0.0501], ["Si", 0.668, 0.669, 0.0502], ["Si", 0.8328, 0.9995, 0.0478], ["Si", 0.6674, 0.1667, 0.0485], ["Si", 0.8341, 0.4998, 0.0484], ["Si", 0.9993, 0.8322, 0.0479], ["Si", 0.0004, 0.3333, 0.0477], ["C", 0.1667, 0.5, 0.0608], ["C", 0.3333, 0.8333, 0.0608], ["C", 0.1667, 1.0, 0.0608], ["C", 0.3333, 0.3333, 0.0608], ["C", 0.5, 0.6667, 0.0608], ["C", 0.5, 0.1667, 0.0608], ["C", 0.6667, 0.5, 0.0608], ["C", 0.8333, 0.8333, 0.0608], ["C", 0.6667, 1.0, 0.0608], ["C", 0.8333, 0.3333, 0.0608], ["C", 0.0, 0.6667, 0.0608], ["C", 0.0, 0.1667, 0.0608], ["Si", 0.1667, 0.5, 0.0975], ["Si", 0.3333, 0.8333, 0.0975], ["Si", 0.1667, 1.0, 0.0975], ["Si", 0.3333, 0.3333, 0.0975], ["Si", 0.5, 0.6667, 0.0975], ["Si", 0.5, 0.1667, 0.0975], ["Si", 0.6667, 0.5, 0.0975], ["Si", 0.8333, 0.8333, 0.0975], ["Si", 0.6667, 1.0, 0.0975], ["Si", 0.8333, 0.3333, 0.0975], ["Si", 0.0, 0.6667, 0.0975], ["Si", 0.0, 0.1667, 0.0975], ["C", 0.1667, 0.6667, 0.1097], ["C", 0.3333, 0.0, 0.1097], ["C", 0.1667, 0.1667, 0.1097], ["C", 0.3333, 0.5, 0.1097], ["C", 0.5, 0.8333, 0.1097], ["C", 0.5, 0.3333, 0.1097], ["C", 0.6667, 0.6667, 0.1097], ["C", 0.8333, 0.0, 0.1097], ["C", 0.6667, 0.1667, 0.1097], ["C", 0.8333, 0.5, 0.1097], ["C", 0.0, 0.8333, 0.1097], ["C", 0.0, 0.3333, 0.1097], ["Si", 0.1667, 0.6667, 0.1463], ["Si", 0.3333, 0.0, 0.1463], ["Si", 0.1667, 0.1667, 0.1463], ["Si", 0.3333, 0.5, 0.1463], ["Si", 0.5, 0.8333, 0.1463], ["Si", 0.5, 0.3333, 0.1463], ["Si", 0.6667, 0.6667, 0.1463], ["Si", 0.8333, 0.0, 0.1463], ["Si", 0.6667, 0.1667, 0.1463], ["Si", 0.8333, 0.5, 0.1463], ["Si", 0.0, 0.8333, 0.1463], ["Si", 0.0, 0.3333, 0.1463], ["C", 1.0, 0.5, 0.1584], ["C", 0.1667, 0.8333, 0.1584], ["C", 0.0, 0.0, 0.1584], ["C", 0.1667, 0.3333, 0.1584], ["C", 0.3333, 0.6667, 0.1584], ["C", 0.3333, 0.1667, 0.1584], ["C", 0.5, 0.5, 0.1584], ["C", 0.6667, 0.8333, 0.1584], ["C", 0.5, 1.0, 0.1584], ["C", 0.6667, 0.3333, 0.1584], ["C", 0.8333, 0.6667, 0.1584], ["C", 0.8333, 0.1667, 0.1584], ["Si", 1.0, 0.5, 0.195], ["Si", 0.1667, 0.8333, 0.195], ["Si", 0.0, 0.0, 0.195], ["Si", 0.1667, 0.3333, 0.195], ["Si", 0.3333, 0.6667, 0.195], ["Si", 0.3333, 0.1667, 0.195], ["Si", 0.5, 0.5, 0.195], ["Si", 0.6667, 0.8333, 0.195], ["Si", 0.5, 1.0, 0.195], ["Si", 0.6667, 0.3333, 0.195], ["Si", 0.8333, 0.6667, 0.195], ["Si", 0.8333, 0.1667, 0.195], ["C", 0.1667, 0.6667, 0.2072], ["C", 0.3333, 0.0, 0.2072], ["C", 0.1667, 0.1667, 0.2072], ["C", 0.3333, 0.5, 0.2072], ["C", 0.5, 0.8333, 0.2072], ["C", 0.5, 0.3333, 0.2072], ["C", 0.6667, 0.6667, 0.2072], ["C", 0.8333, 0.0, 0.2072], ["C", 0.6667, 0.1667, 0.2072], ["C", 0.8333, 0.5, 0.2072], ["C", 0.0, 0.8333, 0.2072], ["C", 0.0, 0.3333, 0.2072], ["H", 0.1667, 0.6667, 0.228], ["H", 0.3333, 0.0, 0.228], ["H", 0.1667, 0.1667, 0.228], ["H", 0.3333, 0.5, 0.228], ["H", 0.5, 0.8333, 0.228], ["H", 0.5, 0.3333, 0.228], ["H", 0.6667, 0.6667, 0.228], ["H", 0.8333, 0.0, 0.228], ["H", 0.6667, 0.1667, 0.228], ["H", 0.8333, 0.5, 0.228], ["H", 0.0, 0.8333, 0.228], ["H", 0.0, 0.3333, 0.228], ["O", 0.997, 0.9898, 0.9661], ["Sr", 0.3632, 0.0428, 0.876], ["Sr", 0.0533, 0.5992, 0.7635], ["O", 0.3306, 0.0908, 0.6245], ["O", 0.8358, 0.7875, 0.6188], ["O", 0.0462, 0.4381, 0.7971], ["Sr", 0.9822, 0.9383, 0.6574], ["O", 0.8573, 0.6577, 0.8513], ["Sr", 0.9669, 0.6911, 0.9432], ["O", 0.153, 0.3202, 0.5638], ["O", 0.1372, 0.6732, 0.6278], ["O", 0.9246, 0.5336, 0.9057], ["O", 0.8294, 0.6985, 0.6792], ["Sr", 0.1709, 0.1293, 0.5903], ["O", 0.4473, 0.4466, 0.8126], ["O", 0.4501, 0.5498, 0.745], ["O", 0.5087, 0.9843, 0.5625], ["Sr", 0.622, 0.7261, 0.6474], ["O", 0.1963, 0.5909, 0.7106], ["O", 0.3279, 0.7711, 0.7811], ["Sr", 0.9539, 0.3246, 0.7078], ["O", 0.1544, 0.3477, 0.7385], ["O", 0.6571, 0.3248, 0.9682], ["Sr", 0.7529, 0.8867, 0.581], ["Sr", 0.4853, 0.5364, 0.957], ["O", 0.7528, 0.3422, 0.6192], ["O", 0.0633, 0.8388, 0.7438], ["O", 0.3494, 0.0445, 0.9225], ["O", 0.9669, 0.7443, 0.7908], ["O", 0.1453, 0.3058, 0.6238], ["Sr", 0.8745, 0.5539, 0.6454], ["O", 0.6816, 0.3433, 0.5624], ["Sr", 0.5674, 0.81, 0.7656], ["Sr", 0.1831, 0.1639, 0.9378], ["O", 0.0439, 0.0585, 0.7692], ["O", 0.5047, 0.0273, 0.9668], ["Sr", 0.6901, 0.9392, 0.7062], ["O", 0.4937, 0.356, 0.9268], ["Sr", 0.8071, 0.985, 0.9419], ["Sr", 0.0451, 0.7168, 0.7024], ["O", 0.2001, 0.3451, 0.9669], ["O", 0.4916, 0.6637, 0.6968], ["O", 0.9842, 0.9815, 0.5628], ["Sr", 0.3278, 0.4936, 0.5907], ["Sr", 0.7645, 0.1686, 0.6512], ["Sr", 0.6078, 0.2092, 0.7282], ["Sr", 0.019, 0.5875, 0.8643], ["O", 0.174, 0.8362, 0.9681], ["Sr", 0.1777, 0.5037, 0.6525], ["Ta", 0.5138, 0.2, 0.942], ["O", 0.6007, 0.0948, 0.6876], ["O", 0.0059, 0.53, 0.5634], ["Sr", 0.3433, 0.8292, 0.9424], ["O", 0.1876, 0.8565, 0.5629], ["O", 0.4924, 0.296, 0.8569], ["O", 0.6498, 0.2173, 0.9164], ["O", 0.1769, 0.9585, 0.6835], ["Sr", 0.2653, 0.6046, 0.8166], ["O", 0.8315, 0.1661, 0.968], ["O", 0.3602, 0.1816, 0.5632], ["O", 0.5057, 0.5155, 0.5622], ["O", 0.2309, 0.374, 0.8477], ["O", 0.7813, 0.8075, 0.7397], ["Sr", 0.6794, 0.5869, 0.7158], ["O", 0.3392, 0.6518, 0.9683], ["Sr", 0.5412, 0.1634, 0.5921], ["Ta", 0.921, 0.8585, 0.7664], ["O", 0.8183, 0.1346, 0.5636], ["Sr", 0.1631, 0.1117, 0.7166], ["Sr", 0.3436, 0.8262, 0.5942], ["O", 0.2805, 0.1433, 0.8097], ["Sr", 0.3195, 0.3249, 0.7707], ["O", 0.2853, 0.3691, 0.6913], ["Sr", 0.6587, 0.5024, 0.5922], ["Sr", 0.6736, 0.4311, 0.8916], ["Sr", 0.0739, 0.8844, 0.8319], ["Sr", 0.2827, 0.9744, 0.7734], ["O", 0.7686, 0.8267, 0.7921], ["O", 0.5578, 0.9109, 0.6294], ["O", 0.1905, 0.1044, 0.8596], ["Sr", 0.9168, 0.3403, 0.9345], ["O", 0.7762, 0.6387, 0.9691], ["O", 0.9972, 0.5171, 0.9674], ["O", 0.4897, 0.5075, 0.6264], ["O", 0.7091, 0.0697, 0.7476], ["Ta", 0.3221, 0.5155, 0.7158], ["Sr", 0.7193, 0.6031, 0.8139], ["Sr", 0.9474, 0.3356, 0.5899], ["O", 0.3804, 0.1768, 0.745], ["O", 0.9483, 0.4178, 0.6689], ["Sr", 0.3359, 0.2893, 0.6479], ["O", 0.8381, 0.4618, 0.7311], ["O", 0.226, 0.8039, 0.8523], ["Sr", 0.3753, 0.9596, 0.6579], ["O", 0.3463, 0.6735, 0.5628], ["O", 0.8124, 0.6792, 0.5616], ["O", 0.6376, 0.8023, 0.9679], ["Sr", 0.9391, 0.2167, 0.7712], ["Ta", 0.34, 0.285, 0.8364], ["Sr", 0.0304, 0.1856, 0.8691], ["O", 0.9064, 0.0821, 0.6839], ["O", 0.9854, 0.1663, 0.912], ["O", 0.3595, 0.1849, 0.969], ["Sr", 0.0026, 0.7266, 0.5896]]}, "definitions": "The barrier for holes is the channel's valence edge less the insulator's, and that for electrons is the insulator's conduction edge less the channel's. By our own rule, the glass's valence edge passes over one filled level for every 20 anions, which in oxides usually puts it 0.2 to 0.7 eV under the highest, and with nitrogen can put it further. Its conduction edge passes over up to as many empty levels that are spread over fewer than ten atoms.", "run_times": ["r²SCAN and HSE06 on the channel's crystal (8 atoms): 8 s on 16 vCPUs (Intel Xeon).", "melt, quench and vibrations of the glass with PET-MAD, 6 runs (96 atoms): 1,428 to 1,767 s each on 4 vCPUs (AMD EPYC).", "r²SCAN relaxation of the glass in the DFT code, 6 runs (96 atoms): 435 to 819 s each on 16 vCPUs (Intel Xeon).", "levels of the glass in the DFT code, once with HSE06 and twice with dielectric-dependent PBE0, 6 runs (96 atoms): 365 to 717 s each on 16 vCPUs (Intel Xeon).", "melt and quench of the insulator on the channel with PET-MAD, 10 runs (272 atoms): 841 to 1,869 s each on 16 vCPUs (AMD EPYC, Intel Xeon).", "r²SCAN relaxation of the stack in the DFT code, 10 runs (368 atoms): 264 to 881 s each on 16 vCPUs (Intel Xeon)."]}